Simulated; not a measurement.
{"formula": "Ba3PtAu", "space_group": "C2/m", "property": "electric field gradients and quadrupole couplings", "method": {"name": "r²SCAN", "program": "dft", "known_error": "These runs use's own PAW data, which differ from the ground state's."}, "notes": ["The gradients are for atoms at rest. Vzz is the tensor's principal value of largest size. A coupling is the size of eQVzz/h, for the isotope's tabulated quadrupole moment Q (Stone, IAEA, INDC(NDS)-0833, 2021). A site's number counts its element's sites in the structure's order.", "Spin–orbit coupling is left out, which can move the gradients at and beside Pt and Au. In our tests it moved some heavy elements' by next to nothing, and Bi's in Bi₂Se₃ by over half.", "We haven't compared a gradient at Pt with measurement, so the known error doesn't cover it."], "caution": "Some of these results are doubtful; see the notes after them.", "structure": {"cell": {"a": 16.782, "b": 5.434, "c": 9.456, "beta": 124.38}, "sites": [["Ba", "4i", 0.0848, 0, 0.4273], ["Ba", "4i", 0.2468, 0, 0.2307], ["Ba", "4i", 0.4144, 0, 0.0904], ["Pt", "4i", 0.1546, 0, 0.8188], ["Au", "4i", 0.3396, 0, 0.6712]], "relaxed_in": "r²SCAN", "starting_structure": "a calculated one from the Alexandria database"}, "values": {"sites": {"Ba1": {"Vzz_1e21_V_per_m2": -3.1, "asymmetry": 0.54, "isotope": "137Ba", "quadrupole_coupling_size_MHz": 17.7, "highest_NQR_line_MHz": 9.26}, "Ba2": {"Vzz_1e21_V_per_m2": 7.6, "asymmetry": 0.02, "isotope": "137Ba", "quadrupole_coupling_size_MHz": 43.4, "highest_NQR_line_MHz": 21.7}, "Ba3": {"Vzz_1e21_V_per_m2": -1.65, "asymmetry": 0.7, "isotope": "137Ba", "quadrupole_coupling_size_MHz": 9.43, "highest_NQR_line_MHz": 5.09}, "Pt": {"Vzz_1e21_V_per_m2": -8.12, "asymmetry": 0.35}, "Au": {"Vzz_1e21_V_per_m2": -5.91, "asymmetry": 0.02, "Vzz_axis": "at 86° to its shortest bond (to Ba)", "isotope": "197Au", "quadrupole_coupling_size_MHz": 78.1, "highest_NQR_line_MHz": 39.1}}}, "ground_state": {"method": "r²SCAN", "program": "dft", "energy_above_hull_meV_per_atom": 44, "magnetic_order": "none"}, "notes_on_the_results": {"notes": ["By Löwdin's projections in the DFT code, Au's d orbitals hold 9.71 electrons, and dxy + dx²−y² − (dxz + dyz)/2 − dz² is 0.00, with z along the axis of Vzz. These counts move charge from anions to cations, so they compare only between sites with like neighbours, and to about 0.03 electron. A positive imbalance makes Vzz more positive, but uneven p orbitals, which aren't counted, often outweigh it.", "The gradient at Pt is what is left of large parts that cancel.", "The gradient at Au is less sure than the known error says. Those of linear gold(I) were 11 to 38% too small, and those of square-planar gold(III) up to 1.9 mm/s off, most of all where the measured one is near zero.", "At Ba1, Ba2, Ba3 and Pt, a coarser mesh of k-points may change the gradient by up to a quarter, or by 0.04 × 10²¹ V/m² where it is small.", "The remaining notes are on the crystal's structure and ground state.", "The crystal's relaxation moved far from the starting structure."]}, "run_times": {"this_property": ["r²SCAN single point with electric field gradients (10 atoms, 1,152 k-points): 61 s on 16 vCPUs (Intel Xeon).", "r²SCAN single point with electric field gradients on a coarser k-mesh as a check (10 atoms, 540 k-points): 3.0 min on 4 vCPUs (Intel Xeon).", "r²SCAN single point (10 atoms, 288 k-points): 23 s on 16 vCPUs (Intel Xeon).", "Together these used 35 vCPU-minutes."]}}